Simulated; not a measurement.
{"formula": "Sn4SbAsSe2", "space_group": "P2/m", "property": "Bader charges", "method": {"name": "r²SCAN+rVV10, with Bader's analysis of the density", "program": "our DFT code", "known_error": "In our tests on over 100 crystals, our DFT code's and VASP's mean charges of an element differed by 0.01 e in the median, and by about 0.3 e at most, in perchlorates, where our DFT code's match a calculation with all the electrons."}, "notes": ["Sites are numbered by element in the order of the structure's list, and are given only where an element's atoms differ by 0.05 e or more.", "A Bader charge is not an oxidation state: in a salt it's usually smaller, and in an alloy it also counts how the atoms share the space.", "Our own script averages the atoms' charges, and gives any maximum of the density on a bond between two like atoms of a non-metal or metalloid to those atoms.", "Electrons between the atoms, as in an electride, count as an atom's unless the density has a maximum there.", "The values leave out spin–orbit coupling."], "structure": {"cell": {"a": 7.315, "b": 4.155, "c": 7.28, "beta": 109.04}, "sites": [["Sn", "2m", 0.2412, 0, 0.7385], ["Sn", "2n", 0.2455, 0.5, 0.2576], ["Sb", "1a", 0, 0, 0], ["As", "1f", 0, 0.5, 0.5], ["Se", "1e", 0.5, 0.5, 0], ["Se", "1g", 0.5, 0, 0.5]], "relaxed_in": "r²SCAN+rVV10", "starting_structure": "a calculated one from the Alexandria database"}, "values": {"mean_charges_e": {"Sn": 0.74, "Sb": -0.49, "As": -0.83, "Se": -0.82}, "charges_of_unlike_sites_e": {"Sn1": 0.77, "Sn2": 0.71}, "mean_basin_volumes_Å3": {"Sn": 23.3, "Sb": 30.8, "As": 27.3, "Se": 28.9}}, "ground_state": {"method": "r²SCAN+rVV10", "program": "our DFT code", "energy_above_hull_meV_per_atom": 83, "magnetic_order": "none"}, "run_times": {"this_property": ["Our DFT code, r²SCAN+rVV10 single point with Bader charges (8 atoms, 420 k-points): 16 s on 16 vCPUs (AMD EPYC)."]}}